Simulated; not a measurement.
{"formula": "La4MnOS6", "space_group": "P6_3mc", "property": "relaxed structure and formation energy", "method": {"name": "r²SCAN", "program": "dft", "known_error": "On compounds other than oxides and halides in our tests, it missed measured formation enthalpies by 0.06 eV per atom and volumes by 1.6% on average. Its competing phases and elements may have used any of our builds. Put on one zero, their energies agreed within 0.13 meV per atom in nine of ten, but about one magnetic run in fifty ended in another state."}, "notes": ["A learned potential took the relaxation's first steps, and DFT finished it. No distortion of lower symmetry was looked for, except any that an order of spins or orbitals brings, so the crystal may be unstable against one.", "The hull is built from a list of measured and predicted phases of these elements, in the same method. Most of those were relaxed by a learned potential and then loosely by DFT, which in a few left the potential's cell as it was.", "In our tests the cohesive energies of 22 transition metals missed by 0.4 eV per atom on average, and a compound carries its elements' errors in proportion.", "A label such as La1 counts that element's sites, in the structure's order.", "Our list of phases has no other structure of this formula, so none was compared.", "r²SCAN can choose the wrong magnetic order, or give one to a crystal that really has none."], "caution": "Some of these results are doubtful; see the notes after them.", "structure": {"cell": {"a": 9.517, "c": 6.855}, "sites": [["La", "2b", "1/3", "2/3", 0], ["La", "6c", 0.1975, 0.8025, 0.4672], ["Mn", "2a", 0, 0, 0.2804], ["O", "2b", "1/3", "2/3", 0.3459], ["S", "6c", 0.1231, 0.8769, 0.0679], ["S", "6c", 0.4693, 0.5307, 0.7453]], "relaxed_in": "r²SCAN", "before_relaxation": {"source": "a measured one from the Crystallography Open Database", "space_group": "P6_3mc", "cell": {"a": 9.477, "c": 6.825}, "sites": [["La", "2b", "1/3", "2/3", 0], ["La", "6c", 0.1974, 0.8026, 0.4675], ["Mn", "2a", 0, 0, 0.2848], ["O", "2b", "1/3", "2/3", 0.3468], ["S", "6c", 0.1248, 0.8752, 0.065], ["S", "6c", 0.4706, 0.5294, 0.7453]]}}, "values": {"formation_energy_eV_per_atom": -2.474, "energy_above_hull_meV_per_atom": 15, "cohesive_energy_eV_per_atom": 5.77, "band_gap_eV": 2.12, "gap_is_direct": false, "least_direct_gap_eV": 2.23, "density_g_per_cm3": 5.06, "volume_Å3_per_atom": 22.4, "magnetic_order": "antiferromagnetic", "kind_of_order_is_decided_in_this_method": true, "net_moment_μB_per_formula_unit": 0.0, "dimensions_of_bonding": 3, "is_polar": true, "nearest_neighbours_Å": {"La–O": 2.37, "Mn–S": 2.5, "La–S": 2.84}, "neighbours": {"La1": "1 O at 2.37 Å and 6 S (3 at 2.84 and 3 at 3.50 Å) [3 more S at 3.66 Å]", "La2": "1 O at 2.39 Å, 7 S at 2.93 to 3.26 Å and 1 Mn at 3.50 Å", "Mn": "6 S (3 at 2.50 and 3 at 2.83 Å), 2 Mn at 3.43 Å and 3 La at 3.50 Å [MnS₆ octahedron, uneven bonds, angles 77 to 97°]", "O": "4 La (1 at 2.37 and 3 at 2.39 Å)", "S1": "2 Mn at 2.50 and 2.83 Å and 4 La (2 at 2.93, 1 at 3.00 and 1 at 3.50 Å)", "S2": "5 La (1 at 2.84, 2 at 2.94 and 2 at 3.26 Å)"}, "shortest_distances_of_other_pairs_Å": {"La–La": 3.88}, "lowest_mixture_of_other_formulas": [{"formula": "La10OS14", "space_group": "I4_1/acd", "share_of_atoms": 0.521, "formation_energy_eV_per_atom": -2.622, "structure_is_from": "the Materials Project"}, {"formula": "La2OS2", "space_group": "P2_1/c", "share_of_atoms": 0.312, "formation_energy_eV_per_atom": -2.997, "structure_is_from": "the Materials Project"}, {"formula": "MnS", "space_group": "F-43m", "share_of_atoms": 0.167, "formation_energy_eV_per_atom": -1.12, "structure_is_from": "the Materials Project"}], "energy_above_that_mixture_meV_per_atom": 15}, "measured": ["Measured at an unlisted temperature: a = 9.477 Å and c = 6.825 Å (Ijjaali et al., Journal of Solid State Chemistry 178, 1503, 2005; COD 1535768). The relaxed volume is 1.3% larger. In the measured cell, the relaxed fractional coordinates put every atom within 0.04 Å of its measured place.", "Measured: volume 22.12 Å³/atom (diffraction)."], "notes_on_the_results": {"notes": ["Through its 1 O and 6 S, La1 shares edges with 12 La, and corners with 6 Mn. Through its 1 O and 7 S, La2 shares faces with 2 La and 1 Mn, edges with 8 La and 1 Mn, and corners with 6 La and 1 Mn. Through its 6 S, Mn shares faces with 3 La and 2 Mn, edges with 3 La, and corners with 9 La.", "The formation energy is relative to double hcp La, antiferromagnetic δ-Mn (lower in r²SCAN than its usual form), O₂ molecules and orthorhombic S₈.", "The MnS in the mixture lies 45 meV per atom below its usual form, which is in space group Fm-3m (COD 9008675).", "The relaxed crystal is itself among the listed phases, one from the Materials Project, and the Materials Project or the COD lists a sample in its space group.", "The band gap is indirect, from A to H. The least direct gap lies at A.", "Without a U, the gap in r²SCAN of a compound with moments on an open d shell can be several times too narrow."]}, "run_times": {"relaxation_and_ground_state": ["r²SCAN single point, 3 runs (24 atoms, 36 k-points, spin-polarised): from 40 s to 42 s (both of those: light settings) on 4 vCPUs (AMD EPYC), summing to 2.0 min.", "r²SCAN single point, 7 runs (spin-polarised): from 16 s (24 atoms, 4×4×4 k-mesh, light settings) to 39 s (48 atoms, 32 k-points, light settings) on 16 vCPUs, summing to 3.4 min.", "r²SCAN relaxation (24 atoms, 36 k-points, spin-polarised, 6 steps): 38 s on 16 vCPUs (AMD EPYC).", "r²SCAN single point with band energies, 2 runs (24 atoms, 96 k-points, spin-polarised): 54 s (bands at 16 k-points) and 74 s (bands at 51 k-points) on 16 vCPUs (AMD EPYC).", "Together these used 1.8 vCPU-hours."]}}